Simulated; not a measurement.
{"formula": "ScHf6N8", "space_group": "Fm-3m", "property": "Bader charges", "method": {"name": "r²SCAN, with Bader's analysis of the density", "program": "our DFT code", "known_error": "In our tests on over 100 crystals, our DFT code's and VASP's mean charges of an element differed by 0.01 e in the median, and by about 0.3 e at most, in perchlorates, where our DFT code's match a calculation with all the electrons."}, "notes": ["Sites are numbered by element in the order of the structure's list, and are given only where an element's atoms differ by 0.05 e or more.", "A Bader charge is not an oxidation state: in a salt it's usually smaller, and in an alloy it also counts how the atoms share the space.", "Our own script averages the atoms' charges, and gives any maximum of the density on a bond between two like atoms of a non-metal or metalloid to those atoms.", "Electrons between the atoms, as in an electride, count as an atom's unless the density has a maximum there.", "The values leave out spin–orbit coupling."], "structure": {"cell": {"a": 8.97}, "sites": [["Sc", "4a", 0, 0, 0], ["Hf", "24d", 0, 0.25, 0.25], ["N", "8c", 0.25, 0.25, 0.25], ["N", "24e", 0.2425, 0, 0]], "relaxed_in": "r²SCAN", "starting_structure": "a calculated one from the Alexandria database"}, "values": {"mean_charges_e": {"Sc": 1.82, "Hf": 2.21, "N": -1.88}, "charges_of_unlike_sites_e": {"N1": -2.0, "N2": -1.84}, "mean_basin_volumes_Å3": {"Sc": 7.9, "Hf": 10.9, "N": 13.4}}, "ground_state": {"method": "r²SCAN", "program": "our DFT code", "energy_above_hull_meV_per_atom": 28, "magnetic_order": "none"}, "run_times": {"this_property": ["Our DFT code, r²SCAN single point with Bader charges (15 atoms, 8×8×8 k-mesh): 25 s on 4 vCPUs (AMD EPYC)."]}}